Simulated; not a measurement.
{"material": "amorphous Si₂N₂O", "defect": "Cu in place of Si", "method": "These results are calculated by density functional theory, in the hybrid HSE06 unless a key names another functional. The film is modelled by 6 periodic cells, with no surface, which were chosen from 32 for a low energy, a wide gap and few dangling bonds. First the learned potential PET-MAD-S 1.6 quenched 1 from the melt at about 60 K/ps, with springs to keep hot anions from pairing; learned NEP potentials quenched 5 from the melt at about 4 K/ps and a chosen density, with springs against gas molecules, and the learned PET-MAD-S 1.6 annealed those. r²SCAN then aged each by keeping whichever of over 100 local disturbances lowered it, and r²SCAN+rVV10 relaxed it to zero stress. Plain r²SCAN then relaxed its atoms once more. Each site is a random Si atom of a cell. The film only relaxes about the defect, and isn't melted or annealed with it, so an impurity that was there during growth may be bonded otherwise. Our plane-wave PAW DFT code relaxed each charge at fixed volume and spin, first in r²SCAN (500 eV) from distorted starts and from the neighbouring charges' structures, and then in HSE06 (450 eV) from the best of those, at the k-point (¼, ¼, ¼), with Γ too for the band edges. Spin–orbit coupling and zero-point motion are left out. Charged cells have Kumagai and Oba's correction, and vertical levels that of Gake et al., both in our own code, with the film's dielectric constants from perturbation theory in r²SCAN, at Γ in one to three of its cells.", "known_error": "In our tests, mostly on vacancies, H and main-group guests in oxides and nitrides, a site's thermodynamic level in HSE06 moved by 0.05 eV in VASP at the same structures (root mean square), by 0.2 in a cell four times as large, and by 0.2 with 60% more starts, which moved a mean of six sites by 0.1. Most hardly moved, and a few by 1 eV or more. Those starts moved HSE06's vertical levels by 0.4 eV, and formation energies in both HSE06 and r²SCAN by 0.2, apart from two sites in Si₃N₄. Where we compared them, HSE06's gaps of such cells lay from about 1.5 eV under measured ones (SiO₂ and AlN) to about 1 over (Nb₂O₅), so whether a level near an edge is in a real film's gap isn't settled.", "check_against_measurements": "We found no measured level of an identified defect in an amorphous nitride. In HSE06, eleven vertical levels in amorphous oxides were 0.9 eV from measured absorption, photoemission and detrapping energies (root mean square), which misses our bar of 0.6, though an absorption also has the attraction that these leave out. The error in a change was 1.2 eV, against 2.1 for predicting none. HSE06's thermodynamic levels in two silicate glasses failed against redox potentials in melts: under 80% of pairs were in order, and changes were worse than predicting none. A melt compensates each charge and these cells don't, and the errors follow the defect's charge, by about 1 eV for each unit.", "definitions": "A level is the Fermi level at which two relaxed charges are equal in energy, whatever barrier lies between them. A vertical level keeps the atoms of its first charge, and has no attraction between electron and hole. Each method's edges are its own highest filled and lowest empty levels of the same cell with nothing added. They can be tail states, and they and the film's own traps can lie on the miscoordinated atoms that a fast quench leaves. U is the level at which a charge gains an electron less that at which it loses one. It is given only at sites where every carrier is on or beside the defect, and the spin on the Cu changes in both steps with no bond between anions made or broken, so its mean needn't be the difference of the mean levels. A carrier counts as spread if under about half of it lies in a sphere of 15 atoms' volume. So small a cell can't hold a shallow, hydrogen-like state. A state with no unpaired electron is spin-restricted. Each method has its own state of each charge, which is the lowest that it found, except that one with a spread carrier has to be 0.7 eV lower to count, and one with a carrier trapped elsewhere 0.5 eV. Charges that weren't tried can be lower, as the film itself can trap further carriers. A bond is any contact within 0.45 Å of the covalent radii's sum that no third atom bridges at over 80°. Formation energies have the Fermi level at the method's own valence edge, and exchange atoms with fcc Cu and Si. They leave out what the glass itself gained, where undoing the defect shows a gain. If the Cu held all the change, its formal valence would be the charge plus 4. An atom's spin or share is that in its Voronoi cell.", "charges_tried": ["0", "−1", "−2"], "charges_left_out_as_too_large_for_the_cell": ["−3"], "site": "4 of 6", "place_angstrom": [3.02, 5.13, 3.75], "bonds_of_the_Si_that_was_there_in_r2scan": "O at 1.63, O at 1.79, N at 1.86, N at 1.91, N at 1.97 Å", "the_host_cells_atoms_by_number_of_bonds_in_r2scan": {"N": {"2": 1, "3": 42, "4": 1}, "O": {"2": 21, "3": 1}, "Si": {"4": 43, "5": 1}}, "structure_before_relaxing_made_from_the_r2scan_host": {"lattice_angstrom": [[10.914, -0.054, 0.13], [-0.053, 10.966, 0.241], [0.13, 0.241, 10.804]], "positions_angstrom": {"N1": [7.07, 7.89, 7.65], "N2": [8.35, 8.56, 3.06], "N3": [9.15, 5.31, 3.82], "N4": [4.66, 2.95, 1.29], "N5": [0.16, 7.31, 9.92], "N6": [0.18, 7.77, 3.77], "N7": [9.4, 1.36, 2.13], "N8": [4.72, 7.59, 9.45], "N9": [7.15, 4.11, 5.3], "N10": [1.96, 6.48, 0.44], "N11": [10.13, 6.5, 1.86], "N12": [2.48, 6.41, 8.42], "N13": [0.32, 10.53, 9.38], "N14": [7.04, 9.57, 5.29], "N15": [10.69, 0.41, 7.08], "N16": [4.58, 2.88, 9.33], "N17": [0.65, 8.8, 1.21], "N18": [1.11, 5.06, 3.79], "N19": [4.57, 0.67, 7.57], "N20": [6.7, 1.43, 5.86], "N21": [6.26, 9.37, 9.93], "N22": [10.74, 10.15, 3.73], "N23": [9.74, 8.45, 8.15], "N24": [2.72, 9.41, 2.91], "N25": [6.81, 4.29, 10.28], "N26": [9.08, 0.67, 4.9], "N27": [0.22, 2.04, 4.36], "N28": [8.83, 8.58, 10.92], "N29": [4.14, 2.86, 6.56], "N30": [2.09, 1.67, 8.58], "N31": [4.63, 4.91, 4.65], "N32": [6.81, 4.12, 2.55], "N33": [9.22, 5.74, 6.67], "N34": [9.28, 2.9, 6.58], "N35": [4.42, 7.42, 1.33], "N36": [1.86, 0.17, 0.3], "N37": [9.03, 4.03, 0.93], "N38": [4.16, 11.0, 5.42], "N39": [3.83, 0.69, 2.48], "N40": [4.1, 5.25, 10.42], "N41": [7.07, 0.14, 3.15], "N42": [5.15, 9.08, 3.41], "N43": [2.75, 3.19, 3.56], "N44": [4.99, 5.14, 7.8], "O45": [4.12, 9.87, 0.55], "O46": [9.26, 8.27, 5.68], "O47": [2.71, 5.19, 6.16], "O48": [7.08, 1.91, 0.96], "O49": [8.5, 10.62, 9.13], "O50": [2.2, 10.32, 7.25], "O51": [0.53, 4.55, 7.42], "O52": [0.39, 3.21, 2.02], "O53": [0.66, 7.03, 6.59], "O54": [3.16, 6.91, 3.8], "O55": [2.4, 3.08, 10.89], "O56": [7.64, 10.5, 0.95], "O57": [7.62, 6.35, 1.67], "O58": [9.33, 3.99, 8.99], "O59": [6.92, 3.19, 7.84], "O60": [5.27, 2.46, 3.88], "O61": [7.24, 6.82, 5.12], "O62": [8.61, 6.26, 9.69], "O63": [4.64, 9.01, 7.33], "O64": [10.91, 2.27, 10.65], "O65": [2.31, 8.95, 9.78], "O66": [3.49, 5.1, 2.18], "Si67": [10.14, 1.57, 5.9], "Si68": [4.92, 8.69, 10.79], "Si69": [10.18, 0.81, 3.57], "Si70": [3.12, 10.66, 1.51], "Si71": [9.83, 4.28, 7.47], "Si72": [10.1, 2.67, 1.21], "Si73": [4.06, 10.4, 3.85], "Si74": [8.49, 4.71, 10.17], "Si75": [4.24, 4.56, 6.29], "Si76": [7.34, 8.14, 6.09], "Si77": [5.95, 3.99, 4.05], "Si78": [0.45, 7.12, 0.78], "Si79": [3.76, 2.05, 8.1], "Si80": [7.46, 0.29, 4.84], "Si81": [9.49, 7.61, 9.65], "Si82": [1.08, 3.31, 3.5], "Si83": [1.27, 9.93, 10.63], "Si84": [4.96, 1.43, 6.0], "Si85": [6.85, 9.4, 3.58], "Si86": [3.91, 3.59, 10.72], "Si87": [3.82, 10.33, 7.02], "Si88": [7.53, 2.85, 6.39], "Si89": [4.01, 2.37, 2.79], "Si90": [1.83, 7.37, 9.63], "Si91": [4.12, 6.09, 8.93], "Si92": [8.19, 5.49, 5.26], "Si93": [9.91, 10.19, 8.44], "Si94": [7.82, 0.76, 1.75], "Si95": [9.74, 8.76, 4.12], "Si96": [0.96, 9.08, 2.88], "Si97": [5.79, 8.5, 8.45], "Si98": [8.3, 4.97, 2.28], "Si99": [8.69, 7.56, 1.66], "Si100": [5.88, 3.93, 8.82], "Si101": [3.5, 6.02, 0.91], "Si102": [1.57, 5.78, 7.13], "Si103": [6.31, 3.32, 1.07], "Si104": [1.55, 1.88, 10.25], "Si105": [3.93, 7.98, 2.88], "Si106": [10.0, 7.32, 6.88], "Si107": [7.79, 9.88, 10.4], "Si108": [1.26, 0.34, 7.84], "Si109": [10.73, 6.05, 3.49], "Cu110": [3.02, 5.13, 3.75]}}, "gap_in_hse06_ev": 4.78, "gap_in_r2scan_ev": 3.81, "levels": [{"charges": "0/−1", "above_valence_edge_in_hse06_ev": 1.14, "below_conduction_edge_in_hse06_ev": 3.64, "above_valence_edge_in_r2scan_ev": 0.77, "notes_on_hse06": ["Here the spin changes on the atoms beside the Cu, and hardly on the Cu itself."]}, {"charges": "−1/−2", "above_valence_edge_in_hse06_ev": 2.64, "below_conduction_edge_in_hse06_ev": 2.13, "above_valence_edge_in_r2scan_ev": 2.47}], "vertical_levels": [{"from_charge": "0", "to_charge": "−1", "above_valence_edge_in_hse06_ev": 1.9, "below_conduction_edge_in_hse06_ev": 2.88}, {"from_charge": "−1", "to_charge": "0", "above_valence_edge_in_hse06_ev": 0.47, "below_conduction_edge_in_hse06_ev": 4.31}, {"from_charge": "−1", "to_charge": "−2", "above_valence_edge_in_hse06_ev": 3.48, "below_conduction_edge_in_hse06_ev": 1.3}, {"from_charge": "−2", "to_charge": "−1", "above_valence_edge_in_hse06_ev": 1.73, "below_conduction_edge_in_hse06_ev": 3.05}], "states_in_hse06": [{"charge": "0", "unpaired_electrons": 1, "carriers": "on or beside the defect", "lowest_of_the_charges_tried_at_fermi_levels": "below 1.14 eV", "formation_energy_in_r2scan_ev": 6.79, "bonds_of_the_added_Cu": "O at 1.84, O at 1.89, N at 2.01, N at 2.09, O at 2.14, N at 2.22 Å", "atoms_with_most_spin": [{"atom": "Cu110", "spin": 0.99}, {"atom": "N43", "spin": -0.66, "from_the_added_atom_angstrom": 2.2, "bonds": "Si at 1.74, Si at 1.75, Cu at 2.22 Å"}, {"atom": "N31", "spin": 0.26, "from_the_added_atom_angstrom": 2.0, "bonds": "Si at 1.69, Si at 1.70, Cu at 2.01 Å"}, {"atom": "O54", "spin": 0.15, "from_the_added_atom_angstrom": 1.9, "bonds": "Si at 1.57, Cu at 1.89 Å"}], "other_minima": [{"uncorrected_energy_over_this_in_hse06_ev": 0.01, "unpaired_electrons": 3}], "unpaired_electrons_tried_in_either_method": [1, 3], "starts": {"HSE06": 6, "r²SCAN": 19}, "largest_force_ev_per_angstrom": 0.013, "relaxed_positions_of_atoms_that_moved_over_0.15_angstrom": {"N18": [0.89, 5.01, 3.84], "N31": [4.82, 4.98, 4.77], "O54": [3.18, 7.11, 3.91], "Cu110": [2.96, 5.23, 4.03]}}, {"charge": "−1", "unpaired_electrons": 2, "carriers": "on or beside the defect", "lowest_of_the_charges_tried_at_fermi_levels": "above 1.14 eV and below 2.64 eV", "formation_energy_in_r2scan_ev": 7.56, "correction_included_in_hse06_ev": 0.23, "bonds_of_the_added_Cu": "O at 1.83, O at 1.98, N at 2.03, N at 2.07, N at 2.16, O at 2.21 Å", "atoms_with_most_spin": [{"atom": "Cu110", "spin": 0.98}, {"atom": "N43", "spin": 0.31, "from_the_added_atom_angstrom": 2.2, "bonds": "Si at 1.67, Si at 1.68, Cu at 2.16 Å"}, {"atom": "N31", "spin": 0.18, "from_the_added_atom_angstrom": 2.0, "bonds": "Si at 1.68, Si at 1.68, Cu at 2.03 Å"}, {"atom": "O66", "spin": 0.16, "from_the_added_atom_angstrom": 1.8, "bonds": "Si at 1.56, Cu at 1.83 Å"}], "other_minima": [{"uncorrected_energy_over_this_in_hse06_ev": 0.4, "unpaired_electrons": 0}], "unpaired_electrons_tried_in_either_method": [0, 2], "starts": {"HSE06": 2, "r²SCAN": 15}, "largest_force_ev_per_angstrom": 0.014, "relaxed_positions_of_atoms_that_moved_over_0.15_angstrom": {"N18": [0.89, 4.99, 3.83], "N31": [4.81, 4.97, 4.76], "N43": [2.69, 3.04, 3.6], "O54": [3.17, 7.12, 3.89], "Cu110": [2.95, 5.16, 3.97]}}, {"charge": "−2", "unpaired_electrons": 1, "carriers": "on or beside the defect", "lowest_of_the_charges_tried_at_fermi_levels": "above 2.64 eV", "formation_energy_in_r2scan_ev": 10.02, "correction_included_in_hse06_ev": 0.99, "bonds_of_the_added_Cu": "O at 1.89, N at 2.02, N at 2.03, O at 2.06, O at 2.14 Å", "atoms_with_most_spin": [{"atom": "Cu110", "spin": 0.75}], "other_minima": [{"uncorrected_energy_over_this_in_hse06_ev": 0.06, "unpaired_electrons": 1}], "unpaired_electrons_tried_in_either_method": [1], "starts": {"HSE06": 2, "r²SCAN": 13}, "largest_force_ev_per_angstrom": 0.025, "relaxed_positions_of_atoms_that_moved_over_0.15_angstrom": {"N18": [0.92, 4.97, 3.86], "N31": [4.8, 5.0, 4.77], "N39": [4.09, 0.66, 2.32], "N43": [2.59, 2.7, 3.46], "O54": [3.23, 7.3, 4.01], "Cu110": [2.91, 5.26, 4.09]}}]}